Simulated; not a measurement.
{"material": "amorphous Hf₀.₆Sc₀.₄O₁.₈ on monolayer MoTe₂", "family": "amorphous insulators on monolayer channels", "design": {"channel": "MoTe2", "host": "Hf", "guest": "Sc", "share": 0.4, "nitrogen": 0}, "what": "one cell of amorphous Hf₀.₆Sc₀.₄O₁.₈", "formula": "Hf21Sc14O63", "method": "Quenched from the melt with the learned potential PET-MAD, which also gave the vibrations, and relaxed with its cell in r²SCAN (our DFT code). The gap with vibrations is from one snapshot, so its difference from the gap at rest is noisy. A gap is at Γ. It passes over one filled level for every 20 anions, and up to as many empty ones that are spread over fewer than ten atoms. The optical permittivity is from r²SCAN in VASP.", "check_against_measurements": {"summary": "This method failed its check, against 20 barriers for holes by photoemission on MoS₂ and WS₂ of one or more layers. A change of insulator was 1.31 eV off (root mean square), where 0.5 was allowed and predicting no change gives 1.28. The values were 1.0 eV off, and the worst, one each of TiO₂ and ZnO, 2.5 eV. Three changes of channel on silica were 0.95 eV off, against 0.57. Six conduction edges by internal photoemission were from 0.4 eV too low to 1.4 eV too high. These figures are from before hydrogen was tethered to the anions in the melt. The channel's gap, which the barrier for electrons subtracts, is unchecked, as are the density, the permittivity and the bonds.", "properties": {}}, "caveats": ["By our own rule, a cell is partly crystallised if its cations' strongest Bragg peak is over half a perfect crystal's. Glassy ones have 0.15 to 0.4 of it, and some lie between.", "The hybrid's gaps of these glasses can miss those of real films by about 2 eV either way. Silica's is 9.9 eV against a measured 8.9 (Afanas'ev and Stesmans, 2000)."], "quench_ps": 14.7, "partly_crystallised": false, "density_g_cm3": 7.236, "optical_permittivity_zz": 4.148, "gap_ev": {"r2scan": 4.448, "hse06": 5.625, "dielectric_dependent_pbe0": 6.305, "dielectric_dependent_pbe0_with_vibrations": 6.138}, "cations": {"Hf": {"anions_around": 6.286, "median_bond_angstrom": 2.098}, "Sc": {"anions_around": 6.0, "median_bond_angstrom": 2.12}}, "largest_force_left_ev_angstrom": 0.036, "structure_from_learned_potential": {"lattice_angstrom": [[10.714, 0.0, 0.0], [0.0, 10.714, 0.0], [0.0, 0.0, 10.714]], "sites_fractional": [["Hf", 0.0729, 0.889, 0.7619], ["O", 0.7218, 0.1785, 0.3725], ["O", 0.8982, 0.8831, 0.1877], ["O", 0.5414, 0.5355, 0.9989], ["Hf", 0.0209, 0.0585, 0.0413], ["Sc", 0.0488, 0.2297, 0.7915], ["Sc", 0.9936, 0.4899, 0.3951], ["Hf", 0.7729, 0.0964, 0.7444], ["O", 0.228, 0.8044, 0.8396], ["O", 0.6706, 0.2259, 0.8443], ["O", 0.5067, 0.2512, 0.3032], ["Hf", 0.3593, 0.931, 0.9171], ["O", 0.9147, 0.189, 0.6587], ["O", 0.6411, 0.6976, 0.4998], ["O", 0.2728, 0.2857, 0.2865], ["Sc", 0.2574, 0.654, 0.3872], ["Hf", 0.7473, 0.8437, 0.5666], ["O", 0.788, 0.7134, 0.7013], ["Hf", 0.3989, 0.4584, 0.9076], ["Sc", 0.4881, 0.6063, 0.602], ["O", 0.3441, 0.3267, 0.0416], ["O", 0.7145, 0.7326, 0.9873], ["O", 0.8875, 0.929, 0.7028], ["O", 0.2188, 0.9892, 0.0233], ["Sc", 0.058, 0.9408, 0.4579], ["Hf", 0.7356, 0.5437, 0.0213], ["O", 0.3821, 0.0043, 0.2416], ["O", 0.6492, 0.9466, 0.4038], ["Sc", 0.668, 0.3743, 0.73], ["Hf", 0.2229, 0.4372, 0.1632], ["Hf", 0.2304, 0.8986, 0.1923], ["O", 0.562, 0.4619, 0.4646], ["O", 0.122, 0.5686, 0.2816], ["O", 0.1281, 0.7565, 0.0912], ["Hf", 0.8451, 0.2628, 0.4968], ["Hf", 0.4075, 0.3695, 0.4151], ["O", 0.4427, 0.7962, 0.0171], ["Hf", 0.7101, 0.5615, 0.3908], ["O", 0.0512, 0.347, 0.2211], ["O", 0.466, 0.7373, 0.7198], ["Hf", 0.1036, 0.2029, 0.3405], ["O", 0.6553, 0.9875, 0.6407], ["O", 0.3947, 0.7355, 0.4837], ["O", 0.3439, 0.7557, 0.2513], ["O", 0.4758, 0.0489, 0.0059], ["Sc", 0.6118, 0.8808, 0.058], ["Sc", 0.1739, 0.457, 0.6572], ["O", 0.7968, 0.4504, 0.5894], ["O", 0.7182, 0.978, 0.9093], ["O", 0.8173, 0.4009, 0.3562], ["O", 0.9429, 0.1117, 0.4], ["O", 0.2589, 0.5394, 0.808], ["Sc", 0.3552, 0.8477, 0.6317], ["O", 0.1801, 0.0939, 0.4777], ["Sc", 0.6762, 0.3201, 0.2407], ["Hf", 0.4258, 0.1743, 0.1429], ["O", 0.0189, 0.4186, 0.7704], ["O", 0.9816, 0.9124, 0.9317], ["O", 0.898, 0.5947, 0.0992], ["O", 0.0367, 0.3258, 0.4746], ["O", 0.7761, 0.4915, 0.8452], ["O", 0.3128, 0.5764, 0.0428], ["O", 0.0926, 0.2213, 0.985], ["O", 0.8922, 0.1509, 0.9015], ["O", 0.3753, 0.0061, 0.7468], ["Hf", 0.7271, 0.1502, 0.0149], ["O", 0.6383, 0.5261, 0.2185], ["Hf", 0.2889, 0.1251, 0.6265], ["Hf", 0.4697, 0.6412, 0.15], ["O", 0.2208, 0.2818, 0.7029], ["Hf", 0.8039, 0.0097, 0.2974], ["O", 0.5021, 0.4544, 0.7466], ["Hf", 0.9783, 0.7199, 0.2113], ["O", 0.8788, 0.8877, 0.4448], ["O", 0.8789, 0.6413, 0.3584], ["O", 0.3711, 0.5158, 0.2727], ["Sc", 0.5742, 0.104, 0.4994], ["O", 0.1541, 0.8529, 0.5938], ["O", 0.1093, 0.0485, 0.2241], ["Sc", 0.4791, 0.869, 0.3576], ["O", 0.5831, 0.7746, 0.2199], ["O", 0.6733, 0.0258, 0.158], ["O", 0.1236, 0.8152, 0.3355], ["O", 0.1029, 0.4806, 0.0199], ["O", 0.4215, 0.2332, 0.5446], ["O", 0.5845, 0.2521, 0.0885], ["O", 0.6876, 0.2231, 0.6063], ["Hf", 0.9049, 0.558, 0.707], ["O", 0.4192, 0.9845, 0.5095], ["O", 0.3057, 0.5015, 0.5194], ["Hf", 0.1526, 0.6458, 0.936], ["O", 0.1331, 0.0612, 0.7508], ["O", 0.0022, 0.6911, 0.8237], ["Sc", 0.9707, 0.3511, 0.0543], ["O", 0.7845, 0.358, 0.0735], ["O", 0.041, 0.5678, 0.5666], ["Sc", 0.8247, 0.8182, 0.8652], ["O", 0.8804, 0.1393, 0.1429]]}, "structure_after_r2scan": {"lattice_angstrom": [[10.841, 0.125, 0.178], [0.125, 10.632, 0.265], [0.178, 0.265, 10.733]], "sites_fractional": [["Hf", 0.0705, 0.8886, 0.7596], ["O", 0.7186, 0.1767, 0.3702], ["O", 0.8972, 0.876, 0.1958], ["O", 0.5417, 0.5437, 0.9881], ["Hf", 0.0258, 0.0575, 0.0379], ["Sc", 0.0437, 0.2227, 0.7757], ["Sc", 0.9675, 0.5055, 0.4288], ["Hf", 0.7729, 0.0936, 0.7441], ["O", 0.2377, 0.8133, 0.8348], ["O", 0.6797, 0.2273, 0.8452], ["O", 0.5036, 0.259, 0.2981], ["Hf", 0.3634, 0.9412, 0.9147], ["O", 0.911, 0.1866, 0.6511], ["O", 0.6424, 0.6943, 0.5121], ["O", 0.2614, 0.3018, 0.3141], ["Sc", 0.2529, 0.6521, 0.3888], ["Hf", 0.7431, 0.8373, 0.5752], ["O", 0.794, 0.7133, 0.7156], ["Hf", 0.4076, 0.4592, 0.9116], ["Sc", 0.485, 0.6014, 0.5984], ["O", 0.3476, 0.3257, 0.0524], ["O", 0.7042, 0.7352, 0.9926], ["O", 0.8884, 0.9284, 0.7129], ["O", 0.2213, 0.9901, 0.0198], ["Sc", 0.0565, 0.9359, 0.4523], ["Hf", 0.7323, 0.541, 0.0218], ["O", 0.3837, 0.0039, 0.2385], ["O", 0.6458, 0.9419, 0.4091], ["Sc", 0.6763, 0.3748, 0.7259], ["Hf", 0.2162, 0.4403, 0.1714], ["Hf", 0.2337, 0.898, 0.1918], ["O", 0.5554, 0.4789, 0.4499], ["O", 0.1077, 0.5582, 0.2946], ["O", 0.1375, 0.7571, 0.0949], ["Hf", 0.8395, 0.2607, 0.4866], ["Hf", 0.4064, 0.3737, 0.4159], ["O", 0.4454, 0.8044, 0.0262], ["Hf", 0.687, 0.5945, 0.3597], ["O", 0.067, 0.3203, 0.1828], ["O", 0.4635, 0.7289, 0.7191], ["Hf", 0.099, 0.2027, 0.3321], ["O", 0.6569, 0.9862, 0.6468], ["O", 0.3848, 0.7359, 0.4875], ["O", 0.349, 0.7568, 0.2549], ["O", 0.4793, 0.0541, 0.9981], ["Sc", 0.6118, 0.8885, 0.0568], ["Sc", 0.1815, 0.4643, 0.6696], ["O", 0.8235, 0.4456, 0.6005], ["O", 0.7232, 0.9779, 0.9173], ["O", 0.7947, 0.4165, 0.3621], ["O", 0.9384, 0.1083, 0.3954], ["O", 0.2658, 0.5377, 0.8138], ["Sc", 0.3487, 0.8422, 0.6401], ["O", 0.1767, 0.086, 0.4695], ["Sc", 0.6787, 0.3251, 0.2413], ["Hf", 0.4412, 0.1744, 0.1412], ["O", 0.0209, 0.4161, 0.7992], ["O", 0.9885, 0.9085, 0.9379], ["O", 0.8903, 0.6108, 0.0875], ["O", 0.0178, 0.3265, 0.4491], ["O", 0.7737, 0.487, 0.8484], ["O", 0.3168, 0.5781, 0.0429], ["O", 0.0953, 0.2153, 0.9616], ["O", 0.8962, 0.1448, 0.8959], ["O", 0.3768, 0.0101, 0.7403], ["Hf", 0.7376, 0.1513, 0.0168], ["O", 0.6287, 0.5155, 0.1973], ["Hf", 0.2842, 0.1212, 0.6113], ["Hf", 0.4664, 0.6384, 0.1465], ["O", 0.2039, 0.2816, 0.6721], ["Hf", 0.803, 0.0048, 0.2999], ["O", 0.5064, 0.4492, 0.746], ["Hf", 0.9801, 0.7113, 0.2046], ["O", 0.8765, 0.8851, 0.4551], ["O", 0.8653, 0.651, 0.3533], ["O", 0.3633, 0.5197, 0.273], ["Sc", 0.5744, 0.1014, 0.5053], ["O", 0.1503, 0.8492, 0.5939], ["O", 0.1086, 0.0429, 0.2231], ["Sc", 0.4749, 0.869, 0.3652], ["O", 0.5891, 0.7425, 0.2502], ["O", 0.666, 0.0234, 0.163], ["O", 0.1265, 0.8074, 0.337], ["O", 0.1052, 0.4984, 0.0267], ["O", 0.4249, 0.231, 0.545], ["O", 0.596, 0.257, 0.0846], ["O", 0.6847, 0.2253, 0.6047], ["Hf", 0.9075, 0.5558, 0.7222], ["O", 0.4174, 0.9835, 0.5092], ["O", 0.3074, 0.5035, 0.5262], ["Hf", 0.1657, 0.6566, 0.937], ["O", 0.1365, 0.0581, 0.7425], ["O", 0.0123, 0.6921, 0.8269], ["Sc", 0.9866, 0.362, 0.0171], ["O", 0.8019, 0.3588, 0.0764], ["O", 0.0455, 0.5692, 0.5806], ["Sc", 0.8337, 0.8149, 0.8797], ["O", 0.8786, 0.1232, 0.1414]]}, "run_times": ["r²SCAN and HSE06 on the channel in our DFT code, 2 runs (3 to 12 atoms): 17 to 235 s each on 16 vCPUs (AMD EPYC, Intel Xeon).", "melt, quench and vibrations of the glass with PET-MAD, 6 runs (98 atoms): 1,134 to 1,281 s each on 4 vCPUs (Intel Xeon).", "r²SCAN relaxation of the glass in our DFT code, 6 runs (98 atoms): 154 to 332 s each on 16 vCPUs (AMD EPYC, Intel Xeon).", "levels of the glass in our DFT code, once with HSE06 and twice with dielectric-dependent PBE0, 6 runs (98 atoms): 350 to 711 s each on 16 vCPUs (AMD EPYC, Intel Xeon).", "melt and quench of the film with PET-MAD, 16 runs (152 atoms): 2,460 to 2,853 s each on 4 vCPUs (AMD EPYC).", "relaxation of the sheet on the film with PET-MAD and D3, 16 runs (188 atoms): 469 to 1,089 s each on 4 vCPUs (AMD EPYC).", "r²SCAN+rVV10 relaxation of the stack in our DFT code, 16 runs (188 atoms): 131 to 362 s each on 16 vCPUs (AMD EPYC, Intel Xeon)."]}